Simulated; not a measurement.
{"formula": "CaTiO3", "space_group": "Imma", "property": "orbital make-up of the electronic states", "method": {"name": "r²SCAN, with Löwdin's projections of the states", "program": "our DFT code", "known_error": "In our tests on 61 crystals, our DFT code and VASP agreed within 0.05 eV on a centre and 1 point on a share nine times in ten, but another choice of orbitals often changes a share by 10 to 60% of itself, and typically moves a centre by 0.1 eV, or by 0.3 for an early metal's d and 0.7 for a metal's p."}, "notes": ["Our DFT code projects the states on free atoms' orbitals, made orthogonal by Löwdin's method, and our own script averages over energy, so counts and shares are approximate.", "A shell's centre is the mean energy of the middle 80% of its filled states, over all its element's atoms, and its marks are the means around their 10% and 90% points. Its count includes its share of the bonds, so a formally empty shell has one too.", "What a shell has below the lowest energy that is counted, as in the 2s bands of N, O and F, is left out, so its count can be short.", "Energies are from the valence-band top, and states are counted down to −12 eV. A shell may have gaps between its marks, so its centre is a mean and needn't be a level. Weight in a distant band can pull a mark far out, and the centre too.", "The shares of the highest filled and the lowest empty state are means over any states that are degenerate with them. Those within 0.3 eV can differ, since a flatter band nearby can outweigh that state.", "The rest of the states lies in shells that aren't named, such as most elements' outer s, or in no orbital, as between the atoms. Most metals' empty p shells aren't projected on, so their neighbours' counts and shares take in part of that weight.", "The empty d shell of Ca is projected on for the shares, and not for the counts.", "The d shell of Ca is wide enough to take in part of the neighbours' states, so its weight in the filled states can be too high.", "The remaining notes are on the crystal's structure and ground state.", "The gap in r²SCAN is typically 20 to 30% too narrow, by our tests."], "structure": {"cell": {"a": 5.422, "b": 7.601, "c": 5.431}, "sites": [["Ca", "4e", 0, 0.25, 0.4881], ["Ti", "4a", 0, 0, 0], ["O", "4e", 0, 0.25, 0.9159], ["O", "8g", 0.25, 0.0456, 0.25]], "relaxed_in": "r²SCAN", "starting_structure": "a calculated one from the Materials Project"}, "values": {"filled_shells": {"Ti 3d": {"electrons_per_atom": 2.0, "centre_eV": -3.23, "lower_mark_eV": -4.2, "upper_mark_eV": -1.5}, "O 2p": {"electrons_per_atom": 5.1, "centre_eV": -2.15, "lower_mark_eV": -4.0, "upper_mark_eV": -0.5}}, "shares_within_0.3_eV_of_the_valence_band_top_percent": {"O 2p": 96, "Ca 3d": 3, "Ti 3d": 1, "the rest": 1}, "shares_within_0.3_eV_of_the_conduction_band_bottom_percent": {"Ti 3d": 94, "O 2p": 3, "Ca 3d": 2}, "shares_of_the_highest_filled_state_percent": {"O 2p": 96, "Ca 3d": 3, "the rest": 1}, "shares_of_the_lowest_empty_state_percent": {"Ti 3d": 93, "Ca 3d": 3, "O 2p": 3, "the rest": 1}}, "ground_state": {"method": "r²SCAN", "program": "our DFT code", "energy_above_hull_meV_per_atom": 12, "magnetic_order": "none"}, "notes_on_the_results": {"notes": ["The remaining notes are on the crystal's structure and ground state.", "The crystal lies 12 meV per atom above another structure of this formula, a measured one (COD 1567488) in space group Pnma."]}, "run_times": {"this_property": ["Our DFT code, r²SCAN single point with density of states, 2 runs (10 atoms, 7×7×7 k-mesh, 15×15×15 k-mesh for the density of states): 15 to 18 s each on 16 vCPUs (AMD EPYC).", "Of these, the runs added for the analysis of the shells (methods run: r²SCAN) used 4.0 vCPU-minutes.", "Of these, the runs added for the analysis of the band edges (methods run: r²SCAN) used 4.8 vCPU-minutes.", "A calculation may also rest on runs that weren't added for it."]}}